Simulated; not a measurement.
{"fragment": "Ta(HBr)NBr", "formula": "TaHNBr2", "face": "ε-TaN(10-11)", "about": "Part of a network of reactions for the thermal atomic layer deposition of TaN on itself. The slab was cut from the crystal at rev-vdW-DF2's lattice (a = 5.210, c = 2.913 Å), and is 9.2 Å thick, with its lowest 58% of atoms held and N outermost. In rev-vdW-DF2 it had the lowest surface energy of 12 endings with the film's own formula, of 4 low-index faces that aren't polar, each in its smallest cell. In rev-vdW-DF2's tests of this slab with Cl, CO and an adatom, a finer k-mesh than the energies' moved an energy of adsorption by up to 0.02 eV (0.7%), a wider cell (where the site was the same) by 0.006 eV (0.3%), and more held layers by 0.03 eV (1.1%), where the percentages are of those energies' mean size. Vibrations are taken on a rigid slab, so by the reduced mass the stretch of a bond to one of its N, other than H's, can be a quarter or more too low. The film is taken to be this form of the crystal, though it may grow in another, or be amorphous.", "method": "Plane-wave PAW DFT. rev-vdW-DF2 made the structures and vibrations, from starts that learned potentials proposed, and r²SCAN+rVV10, optB88-vdW and RPBE are single points on those structures. optB88-vdW is close kin to rev-vdW-DF2, so their agreement shows little, and RPBE has no dispersion, so it binds large fragments too weakly. A star marks what is adsorbed. Each fragment is alone in its cell on a clean face, where a film that grows is crowded and rough. Energies are electronic, with no zero-point energy unless they say so. The slab is Ta48N48, with its lowest 56 atoms held, in a cell of 1.12 nm² by 27.5 Å, with a dipole correction. Its k-mesh is 2×2 shifted for structures and 3×3 shifted for energies, which are extrapolated from a Gaussian smearing of 0.2 eV. Each energy had a search for lower electronic states. rev-vdW-DF2's also tested for a magnet, and the other methods have spin only where it found one. Free molecules and solids were relaxed in rev-vdW-DF2 too, in cells and meshes of their own, and each method has one cutoff for them and the slab. Atoms count as bonded within 1.22 times the sum of their covalent radii plus 0.1 Å, and hollows of different stacking aren't told apart. Wavenumbers are with the slab held still, so by the reduced mass the stretch of a bond to one of its atoms is too low, by up to about half where that atom is much the lighter.", "search": "The learned potential PET-MAD relaxed 112 starts, which were made by docking it at random sites. It then tried 64 changes to the lowest. Another learned potential relaxed 144 more starts. DFT relaxed 5 of the proposed structures.", "known_errors": ["Against 9 binding energies of H, O and small molecules on Ru, Rh and Ir, derived from measurements, the mean absolute error was 0.33 eV (29% of the mean size) in rev-vdW-DF2, 0.49 (43%) in r²SCAN+rVV10, 0.33 (29%) in optB88-vdW and 0.29 (25%) in RPBE. In rev-vdW-DF2, all of them were too strong. RPBE's error is mostly that of NH₃ and two alkanes, which it binds too weakly or not at all. In rev-vdW-DF2, 7 differences between them of over 0.2 eV (0.61 on average) were 25% off, and 100% had the right sign. So rev-vdW-DF2 missed our pass mark (0.2 eV and 25%, with differences under 50% off and 85% right in sign). Trends between faces are barely tested. No measured case had a halogen, a precursor or a large ligand, or was on Mo or a compound.", "In all 26 whole reactions that were checked against tabulated enthalpies (of metal halides, carbonyls and RuO₄), all four methods put the way from the gaseous precursor to the film too far uphill, by a mean 1.6 to 1.9 eV a molecule (47% to 57% of the mean size). Their spread doesn't show this error, and how it's shared among the steps is unknown.", "A random 75 early fragments were searched again, about three times as hard and from another seed. In rev-vdW-DF2 that found a state over 0.1 eV lower (3% of a mean formation energy) in 6 of them, by at most 0.8 eV. The larger ones among them had had about 50 to 65 starts on PET-MAD, where later ones have 112."], "first_starts_that_became_something_else_on_PET-MAD": {"TaNBr2* + H*": 51, "TaNBr* + Br* + H*": 23, "TaNBr* + HBr*": 7, "Ta(NH)Br2*": 6, "others": 10}, "formation_energy_eV": {"reaction": "Ta(solid) + 2 HBr(g) + NH3(g) → Ta(HBr)NBr* + 2 H2(g)", "rev-vdW-DF2": -3.55, "r²SCAN+rVV10": -3.8, "optB88-vdW": -3.85, "RPBE": -2.4, "range": "1.45 eV, 43% of their mean size (0.30 eV without RPBE)", "signs": "agree"}, "in_rev-vdW-DF2": {"bonded": "Ta to 1 N and 4 Ta; Br to 1 Ta; N to 2 Ta", "bonds_to_the_slab_Å": {"Ta1–N(s)": [2.19], "Ta1–Ta(s)": [2.72, 2.85, 3.15, 3.17], "Br4–Ta(s)": [2.72], "N5–Ta(s)": [2.08, 2.21]}, "own_bonds_Å": {"Ta1–Br2": 2.72, "Br2–H3": 1.48, "Ta1–Br4": 2.71, "Ta1–N5": 1.89}, "bader_charge_e": -0.83, "bader_charges_e": {"Ta1": 1.27, "Br2": -0.16, "H3": 0.12, "Br4": -0.61, "N5": -1.45}, "work_function_eV": {"clean": 4.28, "with_it": 3.95}, "d_band_centre_of_the_bonded_atoms_when_clean_eV": 0.9, "largest_move_of_a_slab_atom_Å": 0.25, "wavenumbers_cm-1": "20 32 52 74 90 118 134 161 174 232 323 408 493 738 2069", "poses_and_their_eV_above_it_on_the_structures_mesh": [["Ta to 1 N and 4 Ta; Br to 1 Ta; N to 2 Ta", 0.0], ["Ta to 2 N and 4 Ta; Br to 1 Ta; N to 2 Ta", 0.07]], "structure_Å": "Ta1 0.00 0.00 1.21; Br2 2.09 0.49 2.88; H3 2.45 -0.70 3.68; Br4 -0.79 -2.39 2.22; N5 -1.30 1.31 0.83; Ta(s) 0.99 0.24 -1.31; Ta(s) -2.47 0.28 -0.73; Ta(s) -0.39 2.69 -0.43; Ta(s) -0.40 -2.26 -0.47; N(s) 1.36 -1.30 0.09"}, "doubts": ["Some of these results are doubtful; see the notes after them."], "notes_on_the_results": {"doubts": ["In DFT 2 of its 5 starts didn't stay whole, and the lowest of those became TaNBr* + HBr*, so this minimum may be a high and short-lived one, whose energy is no guide to how strongly the face binds it."]}, "run_times": ["a search for a fragment's poses with the learned potential PET-MAD (101 atoms): 771 s on 16 vCPUs (AMD EPYC).", "relaxations with a learned potential, and not DFT (101 atoms): 27 s on one shared H100.", "rev-vdW-DF2 relaxation of a slab, 6 runs (96 to 101 atoms): 72 to 970 s each on 16 vCPUs (AMD EPYC, Intel Xeon).", "rev-vdW-DF2 single point on a slab, with a search for lower electronic states, 4 runs (96 to 101 atoms): 88 to 674 s each on 16 vCPUs (AMD EPYC, Intel Xeon).", "r²SCAN+rVV10 single point on a slab, with a search for lower electronic states, 2 runs (96 to 101 atoms): 235 to 280 s each on 16 vCPUs (AMD EPYC).", "optB88-vdW single point on a slab, with a search for lower electronic states, 2 runs (96 to 101 atoms): 104 to 127 s each on 16 vCPUs (AMD EPYC, Intel Xeon).", "RPBE single point on a slab, with a search for lower electronic states, 2 runs (96 to 101 atoms): 103 to 170 s each on 16 vCPUs (Intel Xeon).", "rev-vdW-DF2 force constants of an adsorbate by finite differences in the DFT code (101 atoms): 877 s on 16 vCPUs (AMD EPYC)."]}